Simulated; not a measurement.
{"formula": "Y4Rh3In", "space_group": "P4/mmm", "property": "Bader charges", "method": {"name": "r²SCAN, with Bader's analysis of the density", "program": "our DFT code", "known_error": "In our tests on over 100 crystals, our DFT code's and VASP's mean charges of an element differed by 0.01 e in the median, and by about 0.3 e at most, in perchlorates, where our DFT code's match a calculation with all the electrons."}, "notes": ["Sites are numbered by element in the order of the structure's list, and are given only where an element's atoms differ by 0.05 e or more.", "A Bader charge is not an oxidation state: in a salt it's usually smaller, and in an alloy it also counts how the atoms share the space.", "Our own script averages the atoms' charges, and gives any maximum of the density on a bond between two like atoms of a non-metal or metalloid to those atoms.", "Electrons between the atoms, as in an electride, count as an atom's unless the density has a maximum there."], "structure": {"cell": {"a": 4.903, "c": 7.177}, "sites": [["Y", "4i", 0, 0.5, 0.2342], ["Rh", "1a", 0, 0, 0], ["Rh", "1b", 0, 0, 0.5], ["Rh", "1c", 0.5, 0.5, 0], ["In", "1d", 0.5, 0.5, 0.5]], "relaxed_in": "r²SCAN", "starting_structure": "a calculated one from the Alexandria database"}, "values": {"mean_charges_e": {"Y": 1.59, "Rh": -1.76, "In": -1.09}, "charges_of_unlike_sites_e": {"Rh1": -1.72, "Rh2": -1.72, "Rh3": -1.83}, "mean_basin_volumes_Å3": {"Y": 15.4, "Rh": 27.6, "In": 28.2}}, "ground_state": {"method": "r²SCAN", "program": "our DFT code", "energy_above_hull_meV_per_atom": 93, "magnetic_order": "none"}, "run_times": {"this_property": ["Our DFT code, r²SCAN single point with Bader charges (8 atoms, 490 k-points): 24 s on 4 vCPUs (Intel Xeon)."]}}